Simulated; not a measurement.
{"formula": "Ca5MgTe6", "space_group": "C2/m", "property": "point defect", "of": {"defect": "La on Ca's site", "site": ["Ca", "2a", 0, 0, 0]}, "method": {"name": "r²SCAN+rVV10 supercell at one k-point, searched from several starting structures in PBEsol, corrected for its size, and set against HSE06's band edges", "program": "VASP 6.6.1, with our DFT code for the band edges and the permittivity, and pydefect 0.10.1 for the correction"}, "notes": ["Charges from +1 to −3 were calculated, in a supercell of 48 atoms whose images lie 11.8 Å apart. There, at one mean-value k-point, away from Γ, VASP relaxed 22 defect structures with PBEsol, and then, with r²SCAN+rVV10, the best at each charge that the defect held. A relaxation stops, often at its first step in the second functional, once it is predicted to gain under 4 meV more in the first or 8 meV in the second, and that gain is counted. One that runs out of steps may have up to 50 meV left. The size correction (after Kumagai and Oba) uses a static permittivity of 13.2 to 13.5 by axis. Of three sites it is on the one that is lowest at a charge of +1, by 0.00 and 0.02 eV in PBEsol. Its other charges were started only there, and on another site its levels may differ.", "The remaining notes are on the crystal's structure and ground state.", "The gap in r²SCAN+rVV10 is typically 20 to 30% too narrow, by our tests.", "With spin–orbit coupling a gap in r²SCAN+rVV10 is usually too narrow, so it needn't be nearer the real one than the gap without."], "caution": "Some of these results are doubtful; see the notes after them.", "structure": {"cell": {"a": 7.693, "b": 13.328, "c": 7.691, "beta": 109.49}, "sites": [["Ca", "2a", 0, 0, 0], ["Ca", "4g", 0, 0.3307, 0], ["Ca", "4h", 0, 0.166, 0.5], ["Mg", "2d", 0, 0.5, 0.5], ["Te", "4i", 0.2592, 0, 0.7438], ["Te", "8j", 0.2425, 0.3384, 0.7435]], "relaxed_in": "r²SCAN+rVV10", "starting_structure": "a calculated one from the Alexandria database"}, "values": {"host_band_gap_eV": 2.37, "stable_charges": [1, 0], "transition_levels": [{"charges": "+1/0", "above_valence_band_eV": null, "below_conduction_band_eV": null}], "formation_energy_with_fermi_level_at_valence_band_top_eV": {"+1": -1.53, "0": null, "-1": 3.31, "-2": 6.21}, "formation_energy_with_fermi_level_in_mid_gap_eV": -0.35, "growth_for_these_energies": {"favours_the_defect": "most", "chemical_potentials_from_elements_at_0_K_eV": {"La": -1.63, "Ca": -1.79}, "in_equilibrium_with": ["the phases into which the crystal would decompose, in its place", "solid CaTe from the Materials Project", "solid LaTe from the Materials Project"]}, "unpaired_electrons": {"+1": 0, "0": 1}}, "ground_state": {"method": "r²SCAN+rVV10", "program": "our DFT code", "energy_above_hull_meV_per_atom": 21, "magnetic_order": "none"}, "repeats": [{"of": "the study of a defect", "report": ["Where the record gives no value, any figure that this repeat has for it isn't a value either.", "With r²SCAN+rVV10, our DFT code recomputed the charge states that are stable or nearly so, on VASP's structures, with its own PAW files and elemental energies. The conditions of growth, the permittivity and HSE06's shift of the band edges weren't recomputed. Our DFT code's orbitals weren't examined, so VASP's runs decide which states count, and which of them move with a band edge. VASP's values are in brackets. Counting from the valence-band top, it has (+1/0) at 2.21 eV (2.21 eV). The defect's formation energy in mid-gap is −0.34 eV (−0.35 eV), and its emission peaks at 2.06 eV (2.06 eV). The band is 0.21 eV wide (0.21 eV) at 300 K. The light is that of the transition that was picked from VASP's levels, and its relaxation is 0.15 eV (0.15 eV).", "VASP finds no acceptor level, and the states that our DFT code repeated give none.", "The light's figures are only for information in both codes.", "The repeat doesn't remove any doubt that the notes give."], "run_times": {"this_calculation": ["Our DFT code, r²SCAN+rVV10 single point, 5 runs (48 atoms, 1 k-point): from 36 s (charged cell) to 80 s (spin-polarised) on 4 vCPUs (Intel Xeon), summing to 4.7 min.", "pydefect, finite-size charge corrections, 3 runs: 2 s each on 4 vCPUs (Intel Xeon), summing to 6 s.", "Our DFT code, r²SCAN+rVV10 single point with band energies (12 atoms, 4×4×4 k-mesh, bands at 4 k-points): 23 s on 4 vCPUs (Intel Xeon).", "Our DFT code, r²SCAN+rVV10 single point with band energies (12 atoms, 4×4×4 k-mesh, bands at 26 k-points): 16 s on 16 vCPUs (Intel Xeon).", "Together these used 25 vCPU-minutes."]}}], "notes_on_the_results": {"notes": ["Aligned by the mean electrostatic potential, HSE06's valence-band top lies 0.24 eV below r²SCAN+rVV10's, and its conduction-band bottom 0.17 eV above r²SCAN+rVV10's, whose gap is 1.96 eV with the supercell's settings. These values leave out spin–orbit coupling, which narrows the ground state's gap by 0.27 eV. Unless it is said below, a deep level stays put while those edges move, so its depth changes by that edge's shift.", "It isn't known whether the defect can turn negative.", "At a charge of +1, it has 6 Te at 3.17 to 3.22 Å, where Ca had 6 Te at 3.14 to 3.24 Å. At a charge of 0, with one unpaired electron and 47% of the atoms' spin on one La, it has 6 Te at 3.18 to 3.25 Å, where Ca had 6 Te at 3.14 to 3.24 Å.", "These energies put the crystal 21 meV per atom above its competing phases of other formulas, which is within the functional's error, so it is taken as level with them, which narrows the chemical potentials' range or fixes them.", "The following capture's numbers are only for information, and aren't settled, since the energy of one of its two charges isn't. At a charge of 0 the defect can capture a hole from the valence-band top, which frees 2.21 eV. The atoms then move, by 0.9 amu^½ Å in mass-weighted distance, and give 0.15 eV to phonons, so the emission peaks at 2.06 eV. Of that relaxation, 0.12 eV is the correction for the cell's size, mostly for the ions' polarisation beyond it. The motion and its forces are only those within the cell. They relax too little within the cell for the phonons' energy to be told from noise, but by a classical estimate the band is 0.21 eV wide at half its height at 300 K. As it came, that energy is 23 meV, for a Huang–Rhys factor of 6.4, which is only for information. The two states' parabolas cross 7.0 eV up, which is the classical barrier to capture without light. Any error in HSE06's gap passes into these energies.", "Where La has a partly filled d or f shell, its levels are less sure, since r²SCAN misplaces such a shell. At a charge of −1 the extra electrons spread widely from each of the search's usual starting structures that settled in PBEsol, whose conduction band lies too low. So four distorted starting structures were relaxed again at a k-point where that band lies 0.17 eV higher. None gave a settled structure with those electrons localised in the gap. A DX centre isn't ruled out.", "At a charge of 0 the electron settles on La, whose empty 4f levels r²SCAN puts too low, so that charge's energy and levels aren't settled.", "These numbers aren't settled, and are only for information. With the Fermi level at the valence-band top, the formation energy came out at 0.67 eV at a charge of 0. Counted from the valence-band top, the runs put the level (+1/0) at 2.21 eV.", "With the Fermi level at the valence-band top, the formation energy is 9.48 eV at a charge of −3. By these runs that charge is never stable, and in a larger cell the defect may not keep it.", "With the Fermi level less than 1.53 eV above the valence-band top its energy is below zero, so it would form until it had pushed the Fermi level back.", "At a charge of −1 and −2, where it isn't stable, the last carriers may be the band's own, which only so small a cell holds near the defect. Only the nearest neighbours are listed, so longer bonds may be left out."], "on_the_method": {"known_error": "Twenty donors' levels were 0.15 eV from measured ones on average, but the seven deeper than 0.1 eV were 0.4 off and the worst 1.4; formation energies were 0.5 eV off for Schottky and Frenkel pairs, nearly all in halides, and a like calculation of neutral oxygen vacancies was 0.8 eV off."}}, "run_times": {"this_property": ["Our DFT code, r²SCAN single point, 2 runs (12 atoms): 12 s (3×3×3 k-mesh) and 20 s (5×5×5 k-mesh) on 4 vCPUs (AMD EPYC).", "Our DFT code, r²SCAN single point with band energies (12 atoms, 3×3×3 k-mesh, bands at 73 k-points): 13 s on 16 vCPUs (AMD EPYC).", "Our DFT code, r²SCAN single point with band energies, 2 runs (12 atoms, 3×3×3 k-mesh): 17 s (bands at 23 k-points) and 18 s (bands at 32 k-points) on 4 vCPUs (AMD EPYC).", "Our DFT code, HSE06 single point with band energies, 2 runs (12 atoms, 3×3×3 k-mesh): 82 s (bands at 1 k-point) and 2.7 min (bands at 3 k-points) on 16 vCPUs (AMD EPYC).", "Our DFT code, r²SCAN single point with band energies (12 atoms, 4×4×4 k-mesh, bands at 4 k-points): 11 s on 4 vCPUs (AMD EPYC).", "Our DFT code, r²SCAN DFPT Γ-point phonons, permittivity and Born charges with their ground state (12 atoms, 36 k-points, further k-points of its own for the field's response): 73 s on 16 vCPUs (AMD EPYC).", "pydefect, finite-size charge corrections, 27 runs: 2 to 3 s each on 4 vCPUs, summing to 57 s.", "Its runs, timed or not, include those on the perfect crystal, and any on an element, but not those behind its hull of competing phases."]}}